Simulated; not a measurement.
{"formula": "HgVAsO6", "space_group": "P312", "property": "spin–orbit splittings at the band edges", "method": {"name": "r²SCAN with spin–orbit coupling", "program": "dft", "known_error": "In our tests on 11 semiconductors with no atom heavier than tellurium, r²SCAN's split-off energies were typically 5% under the measured ones (in Carrier and Wei, arXiv:cond-mat/0403409), while its gaps are usually too narrow, and its spin splittings have had only one test against measurement (Sakano et al., arXiv:1205.3005)."}, "notes": ["The bands, and so the gap, were made self-consistent with spin–orbit coupling, with no atom moved.", "Coordinates of k are in the reciprocal axes of the conventional cell.", "The remaining notes are on the crystal's structure and ground state.", "The gap in r²SCAN is typically 20 to 30% too narrow, by our tests."], "structure": {"cell": {"a": 4.943, "c": 4.924}, "sites": [["Hg", "1a", 0, 0, 0], ["V", "1d", "1/3", "2/3", 0.5], ["As", "1f", "2/3", "1/3", 0.5], ["O", "6l", 0.3842, 0.0062, 0.7075]], "relaxed_in": "r²SCAN", "starting_structure": "a calculated one from the Alexandria database"}, "values": {"r²SCAN_gap_without_the_coupling_eV": 1.13, "r²SCAN_gap_with_the_coupling_eV": 1.08, "valence_top_at": "near k = (0.67, −0.33, 0.16)", "conduction_bottom_at": "Γ", "valence_spin_splitting_meV": 10, "conduction_spin_splitting_meV": 0, "conduction_spin_splitting_coefficient_α_eV_Å": "under 0.05"}, "ground_state": {"method": "r²SCAN", "program": "dft", "energy_above_hull_meV_per_atom": 64, "magnetic_order": "none"}, "notes_on_the_results": {"notes": ["Without the coupling, neither edge is a threefold level that lies clear of the other bands, so no split-off energy is given.", "Spins at the valence edge: the band's two branches lie 10 meV apart, with their spins along [0 0 1]. The edge is a valley away from the k-points at which time reversal makes them meet, so it has no linear coefficient. Of such points the band comes nearest to the edge at M, 142 meV lower, near which its branches part by 2αk, with α of 0.11 eV Å along [0 1 3], 0.07 along [2 1 0], and next to nothing at right angles to both.", "Spins at the conduction edge: the band's two branches lie within 1 meV of each other. Near Γ they have no splitting that is linear in k, or one with a coefficient under 0.05 eV Å."]}, "run_times": {"this_property": ["r²SCAN+SOC single point with band energies (9 atoms, 96 k-points, with a search for the band edges over many further k-points): 15 s on 16 vCPUs (Intel Xeon)."]}}